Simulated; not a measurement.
{"formula": "Na2(SH)I", "space_group": "P2_1/m", "property": "elastic stiffness", "method": {"name": "r²SCAN, from the stresses under strains of about 1% with the atoms relaxed, at 0 K", "program": "dft", "known_error": "In our tests of r²SCAN on semiconductors and insulators without moments, the bulk modulus was typically 6% from the measured one (167 crystals), and the shear modulus 4%, mostly too high (57)."}, "notes": ["The constants are the independent ones, in Voigt's notation, with x along a and y in the plane of a and b.", "The first three moduli are a polycrystal's, as Hill's means of Reuss's and Voigt's bounds, and they give the sound speeds and the Debye temperature. The hydrostatic bulk modulus is a single crystal's, in the limit of zero pressure. The minimum conductivity is Cahill's estimate of what vibrations alone would carry in the same solid fully disordered, at high temperature, and isn't the crystal's.", "An elastically stable crystal can still have unstable vibrations.", "The values leave out spin–orbit coupling.", "The remaining notes are on the crystal's structure and ground state.", "The gap in r²SCAN is typically 20 to 30% too narrow, by our tests.", "With spin–orbit coupling a gap in r²SCAN is usually too narrow, so it needn't be nearer the real one than the gap without."], "values": {"bulk_modulus_GPa": 20.1, "shear_modulus_GPa": 10.1, "young_modulus_GPa": 26.0, "poisson_ratio": 0.28, "elastically_stable": true, "elastic_constants_GPa": {"C11": 33.8, "C12": 12.2, "C13": 12.1, "C22": 33.2, "C23": 17.0, "C33": 31.5, "C44": 10.4, "C55": 12.1, "C66": 10.7, "C15": -1.9, "C25": 0.2, "C35": 0.4, "C46": 3.1}, "density_g_per_cm3": 2.91, "hydrostatic_bulk_modulus_GPa": 20.0, "bulk_modulus_bounds_GPa": [20.0, 20.1], "shear_modulus_bounds_GPa": [9.8, 10.5], "universal_anisotropy_index": 0.32, "bulk_over_shear_modulus": 1.98, "young_moduli_along_x_y_z_GPa": [27.5, 22.9, 21.6], "linear_compressibilities_along_x_y_z_per_TPa": [18.4, 14.8, 16.7], "longitudinal_sound_speed_km_per_s": 3.4, "transverse_sound_speed_km_per_s": 1.87, "mean_sound_speed_km_per_s": 2.08, "debye_temperature_K": 216, "minimum_lattice_thermal_conductivity_W_per_m_K": 0.48}, "structure": {"cell": {"a": 7.153, "b": 4.505, "c": 7.831, "beta": 111.41}, "sites": [["Na", "2e", 0.2011, 0.25, 0.474], ["Na", "2e", 0.7946, 0.25, 0.0051], ["H", "2e", 0.2038, 0.25, 0.8156], ["S", "2e", 0.0016, 0.25, 0.7506], ["I", "2e", 0.5028, 0.25, 0.2516]], "relaxed_in": "r²SCAN", "starting_structure": "a calculated one from the Alexandria database"}, "ground_state": {"method": "r²SCAN", "program": "dft", "energy_above_hull_meV_per_atom": 0, "magnetic_order": "none"}, "run_times": {"this_property": ["r²SCAN relaxation in a fixed cell for the elastic constants, 9 runs (10 atoms, 80 k-points): from 6 s (2 steps) to 37 s (4 steps) on 16 vCPUs (Intel Xeon), summing to 2.4 min."]}}